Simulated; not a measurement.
{"formula": "C20H26Cl6N6O4Pu", "space_group": "P-1", "property": "relaxed structure and formation energy", "method": {"name": "r²SCAN+rVV10", "program": "dft", "known_error": "On molecular and organic crystals with hydrogen in our tests, none with a Hubbard U, it put 14 formation energies 0.1 eV per atom below their measured enthalpies, and made volumes 5% too small, on average."}, "notes": ["The values with spin–orbit coupling rest on a further run, with no atom moved. All the others leave it out. With Pa to Cm we haven't tested the coupling's effect on the formation energy against measurement, and it can differ much between functionals and between programs.", "The hull is built from a list of measured and predicted phases of these elements, in the same method. Most of those were relaxed by a learned potential and then loosely by DFT, which in a few left the potential's cell as it was.", "In our tests the cohesive energies of Th to Cm missed by up to 1 eV per atom.", "The density takes Pu's mass number as 244.", "The formation energy leaves out zero-point energy, which matters with so much hydrogen, and in our tests those of compounds rich in N–H bonds lay 0.06 to 0.19 eV per atom below their measured enthalpies.", "The cohesive energy is relative to free atoms, and not to free molecules.", "An organic compound can lie far above the hull and still keep, since its bonds change only over high barriers.", "The groups are judged by their atoms' distances, and leave out bonds to metals.", "A label such as N1 counts that element's sites, in the structure's order.", "Our list of phases has no other structure of this formula, so none was compared.", "Plutonium has no stable isotope, so this crystal is radioactive.", "Its two gaps alone don't show whether spin–orbit coupling has inverted the bands.", "With spin–orbit coupling a gap in r²SCAN+rVV10 is usually too narrow, unless the bands are inverted, so it needn't be nearer the real one than the gap without."], "caution": "Some of these results are doubtful; see the notes after them.", "structure": {"cell": {"a": 6.894, "b": 9.667, "c": 11.393, "alpha": 72.03, "beta": 72.38, "gamma": 77.76}, "sites": [["N", "2i", 0.2384, 0.0153, 0.4317], ["N", "2i", 0.2938, 0.5863, 0.6442], ["N", "2i", 0.3272, 0.3751, 0.012], ["H", "2i", 0.1414, 0.3221, 0.6252], ["H", "2i", 0.1522, 0.7048, 0.8535], ["H", "2i", 0.1895, 0.5638, 0.0686], ["H", "2i", 0.1956, 0.9383, 0.2914], ["H", "2i", 0.2181, 0.6788, 0.4203], ["H", "2i", 0.2314, 0.1242, 0.3765], ["H", "2i", 0.2397, 0.3581, 0.4772], ["H", "2i", 0.286, 0.0806, 0.5763], ["H", "2i", 0.2927, 0.512, 0.5958], ["H", "2i", 0.3283, 0.8303, 0.7125], ["H", "2i", 0.332, 0.3236, 0.105], ["H", "2i", 0.4281, 0.3121, 0.7278], ["H", "2i", 0.4521, 0.1876, 0.9504], ["Pu", "1a", 0, 0, 0], ["C", "2i", 0.221, 0.9069, 0.3859], ["C", "2i", 0.2279, 0.5934, 0.8672], ["C", "2i", 0.234, 0.7646, 0.4581], ["C", "2i", 0.2437, 0.5165, 0.9878], ["C", "2i", 0.2705, 0.7303, 0.58], ["C", "2i", 0.2716, 0.9869, 0.5477], ["C", "2i", 0.2903, 0.8466, 0.6237], ["C", "2i", 0.3009, 0.5222, 0.7687], ["C", "2i", 0.3782, 0.3725, 0.7996], ["C", "2i", 0.3914, 0.3018, 0.9215], ["O", "2i", 0.0668, 0.1081, 0.0754], ["O", "2i", 0.2617, 0.3555, 0.5592], ["Cl", "2i", 0.0792, 0.7668, 0.1832], ["Cl", "2i", 0.2295, 0.3418, 0.3005], ["Cl", "2i", 0.3815, 0.9661, 0.8622]], "relaxed_in": "r²SCAN+rVV10", "before_relaxation": {"source": "a measured one from the Crystallography Open Database", "space_group": "P-1", "cell": {"a": 7.042, "b": 9.828, "c": 11.438, "alpha": 72.09, "beta": 72.12, "gamma": 77.49}, "sites": [["N", "2i", 0.2408, 0.0099, 0.4352], ["N", "2i", 0.2934, 0.5859, 0.6477], ["N", "2i", 0.327, 0.3749, 0.0151], ["H", "2i", 0.1546, 0.3345, 0.6102], ["H", "2i", 0.1732, 0.6893, 0.8544], ["H", "2i", 0.1977, 0.5607, 0.0583], ["H", "2i", 0.2036, 0.926, 0.307], ["H", "2i", 0.2209, 0.6883, 0.4294], ["H", "2i", 0.231, 0.0977, 0.3899], ["H", "2i", 0.2349, 0.3592, 0.4905], ["H", "2i", 0.2829, 0.058, 0.5819], ["H", "2i", 0.3038, 0.5268, 0.6035], ["H", "2i", 0.3186, 0.8242, 0.7069], ["H", "2i", 0.3379, 0.3302, 0.0908], ["H", "2i", 0.4216, 0.3236, 0.7384], ["H", "2i", 0.4459, 0.2048, 0.9438], ["Pu", "1a", 0, 0, 0], ["C", "2i", 0.224, 0.9036, 0.3895], ["C", "2i", 0.2308, 0.5908, 0.8707], ["C", "2i", 0.2361, 0.7626, 0.4615], ["C", "2i", 0.2457, 0.5143, 0.991], ["C", "2i", 0.2712, 0.7286, 0.5833], ["C", "2i", 0.2731, 0.9807, 0.5515], ["C", "2i", 0.2919, 0.8428, 0.6265], ["C", "2i", 0.302, 0.521, 0.7723], ["C", "2i", 0.3784, 0.3745, 0.8025], ["C", "2i", 0.3914, 0.3039, 0.9241], ["O", "2i", 0.0643, 0.1082, 0.0754], ["O", "2i", 0.2565, 0.3601, 0.5602], ["Cl", "2i", 0.0814, 0.7676, 0.1831], ["Cl", "2i", 0.2303, 0.3315, 0.3028], ["Cl", "2i", 0.3784, 0.9686, 0.862]]}}, "values": {"formation_energy_eV_per_atom": -0.426, "energy_above_hull_meV_per_atom": 234, "cohesive_energy_eV_per_atom": 4.66, "band_gap_eV": 0.51, "gap_is_direct": true, "least_direct_gap_eV": 0.51, "density_g_per_cm3": 2.12, "volume_Å3_per_atom": 10.83, "magnetic_order": "none", "formation_energy_with_spin_orbit_eV_per_atom": -0.436, "band_gap_with_spin_orbit_eV": 0.3, "least_direct_gap_with_spin_orbit_eV": 0.3, "covalent_groups_of_non_metals_per_formula_unit": {"C10H11N3": 2, "H2O": 2}, "dimensions_of_bonding": 0, "is_polar": false, "nearest_neighbours_Å": {"H–O": 0.97, "N–H": 1.03, "H–C": 1.08, "N–C": 1.34, "Pu–O": 1.74, "H–Cl": 2.01}, "neighbours": {"N1, N2 and N3": "1 H at 1.03 to 1.05 Å and 2 C at 1.34 to 1.37 Å (C–N–C 121 to 130°)", "H1": "1 O at 0.97 Å, facing 1 Cl at 2.28 Å (O–H···Cl 163°)", "H2, H3, H4, H5, H8, H10, H12 and H13": "1 C at 1.08 Å", "H6 and H11": "1 N at 1.03 to 1.05 Å, facing 1 Cl at 2.01 to 2.17 Å (N–H···Cl 145 to 168°)", "H7": "1 O at 0.98 Å, facing 1 Cl at 2.09 Å (O–H···Cl 172°)", "H9": "1 N at 1.03 Å, facing 1 O at 1.76 Å (N–H···O 163°)", "Pu": "2 O at 1.74 Å (180° apart) and 4 Cl (2 at 2.63 and 2 at 2.65 Å) [PuO₂Cl₄ octahedron, uneven bonds]", "C1, C4, C6 and C10": "1 H at 1.08 Å, 1 N at 1.34 to 1.35 Å and 1 C at 1.37 Å (N–C–C 120 to 121°)", "C2, C3, C7 and C9": "1 H at 1.08 Å and 2 C at 1.37 to 1.41 Å (C–C–C 119 to 120°)", "C5 and C8": "1 N at 1.36 to 1.37 Å and 2 C at 1.40 to 1.41 Å", "O1": "1 Pu at 1.74 Å", "O2": "2 H at 0.97 and 0.98 Å (107° apart)", "Cl1": "1 H at 2.28 Å (bonded to another atom) and 1 Pu at 2.65 Å", "Cl2": "1 H at 2.01 Å", "Cl3": "2 H at 2.59 and 2.62 Å (bonded to other atoms) and 1 Pu at 2.63 Å"}, "lowest_mixture_of_other_formulas": [{"formula": "NH4Cl", "space_group": "P-43m", "share_of_atoms": 0.571, "formation_energy_eV_per_atom": -0.706, "structure_is_from": "the Materials Project"}, {"formula": "C", "share_of_atoms": 0.309}, {"formula": "H2O", "space_group": "R-3", "share_of_atoms": 0.048, "formation_energy_eV_per_atom": -1.067, "structure_is_from": "the Materials Project"}, {"formula": "PuO2", "space_group": "Fm-3m", "share_of_atoms": 0.048, "formation_energy_eV_per_atom": -3.627, "structure_is_from": "the Materials Project"}, {"formula": "CO2", "space_group": "Pa-3", "share_of_atoms": 0.024, "formation_energy_eV_per_atom": -1.384, "structure_is_from": "the Materials Project"}], "energy_above_that_mixture_meV_per_atom": 234}, "measured": ["Measured at 100 K: a = 7.042 Å, b = 9.828 Å, c = 11.438 Å, α = 72.09°, β = 72.12° and γ = 77.49° (Wilson et al., Inorganic chemistry, 2014; COD 4337543). The relaxed volume is 3.9% smaller. In the measured cell, the relaxed fractional coordinates put every atom but H within 0.10 Å of its measured place, and every H within 0.26 Å. A measured place of H is often rough, above all where it was found with X-rays, which hardly see H and put it too near the atom that it is bonded to."], "notes_on_the_results": {"notes": ["DFT reaches this structure both by itself and after a learned potential has taken the relaxation's first steps. No distortion of lower symmetry was looked for, except any that an order of spins or orbitals brings, so the crystal may be unstable against one.", "With a gap as narrow as this crystal's, r²SCAN+rVV10 can put the wrong valley lowest, as it does in Ge.", "The strongest bonds, judged by their lengths, form separate C₁₀H₁₁N₃, PuCl₄O₂ and H₂O groups and single Cl atoms, and the shortest contact between those is H–O at 1.76 Å. Between atoms other than H it is N–O at 2.76 Å.", "The formation energy is relative to N₂ molecules, H₂ molecules, distorted δ-Pu (not its usual form, antiferromagnetic in r²SCAN+rVV10, unlike the real metal), graphite, O₂ molecules and Cl₂ molecules.", "No moments survive from a start with parallel spins. The first, coarse run had moments, which died in the relaxation.", "The band gap is direct, at the zone-boundary point k = (0, 0, 0.5). The valence bands are as high at Γ, to within 0.01 eV. The conduction bands are as low at the zone-boundary point k = (0.5, 0.5, 0), to within 0.01 eV. Here k is in the reciprocal axes of the conventional cell.", "In our tests on crystals of molecules, so narrow a gap in r²SCAN+rVV10 was typically 25 to 40% narrower than HSE06's, which may itself be too narrow."]}, "run_times": {"relaxation_and_ground_state": ["The learned potential PET-OMat, first guess at the structure, which DFT may not use (63 atoms): 36 s on 4 vCPUs (AMD EPYC).", "r²SCAN+rVV10 single point, 5 runs (63 atoms): from 54 s (24 k-points) to 7.6 min (12 k-points, spin-polarised) on 16 vCPUs, summing to 22 min.", "r²SCAN+rVV10 relaxation, 7 runs (63 atoms): from 4.1 min (18 k-points, spin-polarised, 2 steps) to 45 min (12 k-points, spin-polarised, 30 steps) on 16 vCPUs, summing to 2.1 h.", "r²SCAN+rVV10 single point with band energies, 2 runs (63 atoms, 45 k-points): 61 s (bands at 37 k-points) and 75 s (bands at 101 k-points) on 16 vCPUs.", "r²SCAN+rVV10+SOC single point with band energies, 2 runs (63 atoms, 24 k-points): 8.5 min (bands at 12 k-points) and 60 min (with a search for the band edges over many further k-points) on 16 vCPUs (Intel Xeon).", "Together these used 58 vCPU-hours."]}}